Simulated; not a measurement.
{"formula": "Mg2SiO4", "space_group": "Cmc2_1", "property": "point defect", "of": {"defect": "F on O's site", "site": ["O", "4a", 0, 0.4548, 0.9776]}, "method": {"name": "HSE06 supercell at one k-point, with the atoms held where r²SCAN left them after a search in PBEsol, and corrected for its size", "program": "VASP 6.6.1, with our DFT code for the band gap and the permittivities, and pydefect 0.10.1 for the correction"}, "notes": ["Only the nearest neighbours are listed, so longer bonds may be left out.", "The remaining notes are on the crystal's structure and ground state.", "The gap in r²SCAN is typically 20 to 30% too narrow, by our tests."], "caution": "Some of these results are doubtful; see the notes after them.", "values": {"host_band_gap_eV": 6.74, "stable_charges": null, "transition_levels": [{"charges": "+1/-1", "above_valence_band_eV": null, "below_conduction_band_eV": null}]}, "structure": {"cell": {"a": 2.765, "b": 9.376, "c": 9.366}, "sites": [["Mg", "4a", 0, 0.1091, 0], ["Mg", "4a", 0, 0.3613, 0.169], ["Si", "4a", 0, 0.373, 0.8143], ["O", "4a", 0, 0.0061, 0.253], ["O", "4a", 0, 0.2477, 0.361], ["O", "4a", 0, 0.2946, 0.642], ["O", "4a", 0, 0.4548, 0.9776]], "relaxed_in": "r²SCAN", "starting_structure": "a calculated one from the Materials Project"}, "ground_state": {"method": "r²SCAN", "program": "our DFT code", "energy_above_hull_meV_per_atom": 208, "magnetic_order": "none"}, "notes_on_the_results": {"notes": ["Charges from +1 to −1 were calculated, in a supercell of 112 atoms whose images lie 10.9 Å apart. There, at one mean-value k-point, away from Γ, VASP relaxed 13 defect structures with PBEsol, and then, with r²SCAN, the best at each charge that the defect held. A relaxation stops, often at its first step in the second functional, once it is predicted to gain under 4 meV more in the first or 8 meV in the second, and that gain is counted. One that runs out of steps may have up to 50 meV left. The size correction (after Kumagai and Oba) uses a static permittivity of 10.6 to 18.4 by axis. Of three sites it is on the one that is lowest at a charge of +1, by 0.04 and 0.44 eV in PBEsol. Its other charges were started only there, and on another site its levels may differ. Of the four sites that O has, only three were calculated.", "VASP then ran HSE06 on three of the defect's structures and on the perfect cell, with the atoms held. Those are the states that were stable in r²SCAN or might become so, and the hybrid hasn't tested any other charge. The valence-band top is the perfect cell's highest level, moved by r²SCAN's step from its k-point to the true top, and the gap of 6.7 eV is HSE06's by our DFT code.", "As the Fermi level rises through the gap, the defect's charge seems to go from +1 to −1. (+1/−1) isn't settled: at a charge of 0, the study in r²SCAN, with self-interaction taken out, traps its electron, and the hybrid binds it less than that study does, and by under 0.6 eV if at all, on a structure from that study. Whatever that state's energy, the charges +1 and −1 cross 5.74 eV above the valence-band top and 1.00 eV below the conduction-band bottom, so the donor level is at least that deep. The charge of −1 may not be stable at all, since the state at a charge of 0 may lie lower.", "Counting from the valence-band top, the study from r²SCAN's energies, in the same gap, has (+1/0) at 5.27 eV; (0/−1) unsettled at 6.40 eV. That study's energy at a charge of 0 isn't plain r²SCAN's, whose self-interaction tends to spread a carrier. The trapped electron's energy is taken from its orbital, as calculated in the same structure without that carrier. Not all of that study's levels are settled.", "At a charge of +1, it has 1 Si at 1.99 Å and 3 Mg at 2.03 to 2.08 Å, where O had 1 Si at 1.71 Å and 3 Mg at 2.01 Å. At a charge of −1, it has 3 Mg at 1.90 Å, where O had 1 Si at 1.71 Å and 3 Mg at 2.01 Å (of which 1 Si is now 2.39 Å away), and lies 0.6 Å off the site.", "With self-interaction taken out, the study in r²SCAN traps an electron 1.47 eV from the conduction-band bottom, at a charge of 0. Methods can differ by half an eV or more on such a carrier, even on one structure.", "These further numbers aren't settled. A state at a charge of 0 isn't counted, since a carrier is bound less than in r²SCAN with its self-interaction taken out. If it is counted, then by HSE06's own states, at +1, 0 and −1, the metastable (+1/0) lies 0.55 eV below the conduction-band bottom.", "HSE06 often makes so wide a gap too narrow, by a few tenths of an eV or, in the widest, by over 2 eV, so levels may lie further from one edge or both than is given, and one just inside the true gap may be missed.", "The remaining notes are on the crystal's structure and ground state.", "The crystal lies 208 meV per atom above another structure of this formula, a measured one (COD 9014297) in space group Pnma."], "on_the_method": {"known_error": "Twenty donors' levels were 0.13 eV from measured ones on average, but the eight deeper than 0.1 eV were 0.3 off and the worst 1.2."}}, "run_times": {"this_property": ["Our DFT code, r²SCAN single point (14 atoms, 80 k-points): 11 s on 4 vCPUs (AMD EPYC).", "Our DFT code, HSE06 single point with band energies (14 atoms, 40 k-points, bands at 1 k-point): 22 s on 16 vCPUs (AMD EPYC).", "Our DFT code, r²SCAN single point with band energies (14 atoms, 225 k-points, bands at 4 k-points): 17 s on 4 vCPUs (AMD EPYC).", "Our DFT code, r²SCAN DFPT Γ-point phonons, permittivity and Born charges with their ground state (14 atoms, 80 k-points, further k-points of its own for the field's response): 29 s on 16 vCPUs (AMD EPYC).", "pydefect, finite-size charge corrections, 17 runs: 1 to 3 s each on 4 vCPUs (AMD EPYC), summing to 36 s.", "Its runs, timed or not, include those on the perfect crystal, and the semilocal search for the defect's structures."]}}